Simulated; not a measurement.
{"formula": "Sr2MgTeO6", "space_group": "C2/m", "property": "point defect", "of": {"defect": "Mg on Te's site"}, "method": {"name": "HSE06 supercell at one k-point, with the atoms held where r²SCAN left them after a search in PBEsol, and corrected for its size", "program": "VASP 6.6.1, with our DFT code for the band gap and the permittivities, and pydefect 0.10.1 for the correction", "known_error": "This sort of defect wasn't checked systematically, but donors' levels deeper than 0.1 eV were 0.3 eV from measured ones on average, and anion vacancies' 0.5 eV; it binds localised holes less deeply than our study in r²SCAN, by up to 2 eV in the widest gaps."}, "notes": ["Charges from +4 to −4 were calculated, in a supercell of 60 atoms whose images lie 9.7 Å apart. There, at one mean-value k-point, away from Γ, VASP relaxed 41 defect structures with PBEsol, and then, with r²SCAN, the best at each charge that the defect held. A relaxation stops, often at its first step in the second functional, once it is predicted to gain under 4 meV more in the first or 8 meV in the second, and that gain is counted. One that runs out of steps may have up to 50 meV left. The size correction (after Kumagai and Oba) uses a static permittivity of 12.9 to 15.8 by axis.", "VASP then ran HSE06 on six of the defect's structures and on the perfect cell, with the atoms held. Those are the states that were stable in r²SCAN or might become so, and the hybrid hasn't tested any other charge. The valence-band top is the perfect cell's highest level, moved by r²SCAN's step from its k-point to the true top, and the gap of 4.6 eV is HSE06's by our DFT code. These values leave out spin–orbit coupling, which hardly changes the ground state's gap.", "Each charge's spin was chosen at a k-point that splits degenerate levels, and in PBEsol unless another came close there, so a higher one may be the true one. Only the nearest neighbours are listed, so longer bonds may be left out.", "The remaining notes are on the crystal's structure and ground state.", "The gap in r²SCAN is typically 20 to 30% too narrow, by our tests."], "caution": "Some of these results are doubtful; see the notes after them.", "structure": {"cell": {"a": 9.694, "b": 5.596, "c": 5.63, "beta": 125.43}, "sites": [["Sr", "4i", 0.2499, 0, 0.7481], ["Mg", "2a", 0, 0, 0], ["Te", "2d", 0, 0.5, 0.5], ["O", "4i", 0.2594, 0, 0.2133], ["O", "8j", 0.024, 0.2584, 0.2842]], "relaxed_in": "r²SCAN", "starting_structure": "a calculated one from the Materials Project"}, "values": {"host_band_gap_eV": 4.58, "stable_charges": [0, -1, -3, -4], "further_charges_may_be_stable": true, "transition_levels": [{"charges": "0/-1", "above_valence_band_eV": 1.12, "below_conduction_band_eV": 3.46}, {"charges": "-1/-3", "above_valence_band_eV": 1.83, "below_conduction_band_eV": 2.75}, {"charges": "-3/-4", "above_valence_band_eV": 2.36, "below_conduction_band_eV": 2.22}]}, "ground_state": {"method": "r²SCAN", "program": "our DFT code", "energy_above_hull_meV_per_atom": 0, "magnetic_order": "none"}, "notes_on_the_results": {"notes": ["As the Fermi level rises through the gap, the defect's charge goes from 0 to −1, then −3, then −4. (0/−1) lies 1.12 eV above the valence-band top and 3.46 eV below the conduction-band bottom. (−1/−3) lies 1.83 eV above the valence-band top and 2.75 eV below the conduction-band bottom. It takes more than one electron at once (negative U), and there the charge −2 lies 0.10 eV higher. (−3/−4) lies 2.36 eV above the valence-band top and 2.22 eV below the conduction-band bottom. No positive state was found to be stable in the gap.", "Counting from the valence-band top, the study from r²SCAN's energies, in the same gap, has (0/−1) at 1.16 eV; (−1/−2) at 1.92 eV; (−2/−3) unsettled at 1.97 eV; (−3/−4) at 2.85 eV. That study's energy at a charge of −3 isn't plain r²SCAN's, whose self-interaction tends to spread a carrier. The trapped hole's energy is taken from its orbital, as calculated in the same structure without that carrier.", "At a charge of −4, it has 6 O at 2.05 Å, where Te had 6 O at 1.92 Å. At a charge of −3, with one unpaired electron and 89% of the atoms' spin on two O, it has 6 O at 2.00 to 2.07 Å, where Te had 6 O at 1.92 Å. At a charge of −1, with three unpaired electrons and 91% of the atoms' spin on six O, it has 6 O at 2.00 Å, where Te had 6 O at 1.92 Å. At a charge of 0, with four unpaired electrons and 90% of the atoms' spin on six O, it has 6 O at 1.99 Å, where Te had 6 O at 1.92 Å.", "With self-interaction taken out, the study in r²SCAN traps a hole 2.85 eV from the valence-band top, at a charge of −3. Methods can differ by half an eV or more on such a carrier, even on one structure.", "At a charge of +1, r²SCAN's own state would be stable. It is left out, since this method can't put a further hole's energy on the same footing as the trapped first one's, so the defect may well turn positive.", "HSE06 often makes so wide a gap too narrow, by a few tenths of an eV or, in the widest, by over 2 eV, so levels may lie further from one edge or both than is given, and one just inside the true gap may be missed."]}, "run_times": {"this_property": ["Our DFT code, r²SCAN single point (10 atoms, 4×4×4 k-mesh): 4 s on 4 vCPUs (Intel Xeon 6975P-C).", "Our DFT code, HSE06 single point with band energies (10 atoms, 48 k-points, bands at 2 k-points): 35 s on 16 vCPUs (AMD EPYC).", "Our DFT code, r²SCAN single point with band energies (10 atoms, 162 k-points, bands at 4 k-points): 7 s on 4 vCPUs (AMD EPYC).", "Our DFT code, r²SCAN DFPT Γ-point phonons, permittivity and Born charges with their ground state (10 atoms, 4×4×4 k-mesh, further k-points of its own for the field's response): 88 s on 4 vCPUs (Intel Xeon Platinum 8488C).", "pydefect, finite-size charge corrections, 55 runs: 2 to 4 s each on 4 vCPUs, summing to 2.5 min.", "Its runs, timed or not, include those on the perfect crystal, and the semilocal search for the defect's structures."]}}